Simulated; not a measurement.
{"defect": "a dangling bond on Ga, backed by three N", "passivant": "O", "place": "0.6 Å into the Al₀.₂₅Ga₀.₇₅N from interface 1, the metal face, (0001), of Al₀.₂₅Ga₀.₇₅N under Si₃N₄", "stack": "Si₃N₄ on the polar faces of Al₀.₂₅Ga₀.₇₅N", "series": ["one dangling bond's passivants (at H160, a dangling bond on Ga, backed by three N) in a stack of Si₃N₄ on the polar faces of Al₀.₂₅Ga₀.₇₅N, by the passivant", "O on the dangling bonds in a stack of Si₃N₄ on the polar faces of Al₀.₂₅Ga₀.₇₅N", "O, at the dangling bond that H160 leaves in a stack of Si₃N₄ on the polar faces of Al₀.₂₅Ga₀.₇₅N, and in stacks of the same bonding, by the channel's share of Al"], "model": "The clean cell has 292 atoms and is 11.5 × 11.5 Å in the plane. It repeats 12 Å of Al₀.₂₅Ga₀.₇₅N and 11 Å of amorphous Si₃N₄, with no vacuum. In the plane the Al₀.₂₅Ga₀.₇₅N has r²SCAN's lattice constant of GaN (a = 3.184 Å). About a quarter of each plane's cations are Al, at random, but its band edges are an ordered alloy's. The film is one small network of about 3.0 g/cm³, which stands in for the glass. 10% of its atoms are H, which its band edges and permittivity leave out. Interface 1 has ten Ga–N and three Al–N bonds to the film. Interface 2 has seven N–Si bonds to the film, with three threefold N atoms left unbonded to it. Both faces' bonding was chosen by counting electrons, to fill every bond and to offset the crystal's polarisation. In r²SCAN the highest filled level, which lies mostly on N in the film, is 0.5 eV over the channel's valence edge. The cell has one twofold N atom, five fourfold N atoms and one fivefold Si atom. The cell has the bonds of a model of Si₃N₄ on the polar faces of GaN. That is one of 48 networks that were annealed by switching bonds under a model of springs, with 21 H atoms on chosen sorts of site. The learned potential PET-MAD relaxed the lowest, and r²SCAN chose among eight for a low energy, a clean gap, a small field in the channel and a usual density. The cell was aged until 47 anneals and pushes with PET-MAD proposed nothing that r²SCAN put 0.01 eV lower. r²SCAN then relaxed its atoms and its period. A real interface has many local structures, and this is only one.", "method": "Plane-wave PAW DFT in our DFT code, with waves that fade out about a cutoff of 510 eV and end at 561, the one k-point (¼, ¼, ¼) and 0.01 eV of Gaussian smearing. The meta-GGA r²SCAN and the screened hybrid HSE06 each relaxed all the atoms, at a fixed lattice. The learned potential PET-MAD, which knows no charge, relaxed 12 starts of the bare defect and 44 with the passivant, and proposed their forms. Rough neutral single points, and then the relaxed states' orbitals, suggested which charges could be stable with the Fermi level between about 0.0 and 5.2 eV on HSE06's scale below. No charge past ±4 was tried, nor past ±2 in a cell that differs from the clean one only by an O atom or an added H. r²SCAN relaxed the likeliest forms, and any that were built by rule, with the charge +1, 0 or −1 when bare and +1, 0 or −1 with the passivant. In each charge that the passivated one held, it also relaxed any new form among the lowest two that another learned potential found from those forms and 32 or more distortions. For the passivated defect that search had two rounds, whose starts and forms are counted together, repeats included. The second had more and other distortions, and handed up to twice as many forms to r²SCAN. HSE06 relaxed the lowest of them, and further starts. Each charge's lowest state was then solved again with a free spin and a search for lower electronic states. A charge counts only if it stays at the defect, and its periodic images are removed by this study's own solution of Komsa and Pasquarello's model for layered dielectrics. The single points are only of the charges that HSE06 holds. So small a cell can't show a shallow level. A layer's band edges are calculated apart, in the same functional on a k-mesh, and lined up by the potential at its inner atoms. They are the bulk material's, and lack a thin layer's confinement, though a monolayer's are those of the lone sheet. A crystal's have r²SCAN's shift from spin–orbit coupling, which nothing else has, and a glass's lie in the tails of its bands. No energy has vibrations or temperature.", "known_errors": "Against 10 measured activation energies of H₂'s reaction with dangling bonds and of the H's loss, with zero-point terms, HSE06 was 0.35 eV off on average (16% of their size). That missed our marks, but beat predicting no change between like cases. The others' mean misses were: HISS 0.36 eV (17%), r²SCAN 0.39 eV (18%). At the Si and Ge of a channel, its barriers counted from H₂ in the gas were on average 0.33 eV too low (21%), and its energies to free an H atom 0.48 eV too high (18%). Some of the measured barriers count from H₂ dissolved in the oxide, which could move that first error by 0.1 eV (6%) either way. Those are all in Si, SiGe, SiC or SiO₂, and no other material's, passivant's or step's energy was checked. r²SCAN's anharmonic X–H stretches were on average 2.6% from 12 measured ones, some of them on free surfaces. That failed our check, as it did no better between like cases than predicting no change. Against 10 measured levels of dangling bonds at Si and SiC under SiO₂, HSE06 was 0.58 eV off on average (28% of the gap). That failed our check, as it did no better between like cases than predicting no change. On Si its +1/0 levels were on average 0.31 eV too low (28%), and its 0/−1 levels 0.13 eV too high (12%). On SiC those of a C adatom over a second-layer C, which may not be the measured centre, were 2.01 eV too high (62%). On the hollow site, which was tried afterwards, its +1/0 level was 0.43 eV too low (13%), and its 0/−1 level 0.92 eV too high (28%). Against 46 measured levels of main-group defects in bulk crystals, placed in the middle of such stacks' channels, HSE06 gave a value for 43, and was 0.13 eV off on average (7% of the gap). That missed our marks, but beat predicting no change between like cases. Against 24 measured levels of transition metals placed likewise, HSE06 was 0.18 eV off on average (13% of the gap). That passed our check. Against 9 measured levels in insulators, which are less surely assigned, HSE06 gave a value for 7, and was 0.54 eV off on average (8% of the insulator's calculated gap), mostly too low. That missed our marks, but beat predicting no change between like cases. Against 36 measured valence offsets at insulators, HSE06 was 0.73 eV off on average (36% of their size), mostly too low. That missed our marks, but beat predicting no change between like cases. HSE06's isotropic hyperfine couplings were a median of 22% from 9 measured ones. That missed our marks, but beat predicting no change between like cases. This stack's HSE06 barrier for holes from Al₀.₂₅Ga₀.₇₅N into amorphous Si₃N₄, at its (0001) face, is 0.83 eV (19% of the latter layer's calculated gap) under one laboratory's measurement. This stack's HSE06 barrier for electrons from Al₀.₂₅Ga₀.₇₅N into amorphous Si₃N₄, at its (0001) face, is 0.70 eV (94%) over one laboratory's measurement. At the nitride's K centre (a dangling bond on Si with three N behind it), HSE06 had the neutral's spin on that Si, as measured, at 6 of 6 sites, and the measured negative U at 2 of 6 sites (with no value at 1). The mean of its two levels was 1.22 eV too low (27% of the gap). This is no independent check. A 4×4 k-mesh moved r²SCAN's formation energies of seven defects by up to 0.03 eV (about 1%) in a stack on Si that is 12 Å wide, and a Si vacancy's by 0.18 eV (about 5%) in one of 11 Å. The search for forms had one round unless the method says two, and it can miss a lower one, above all in a glass. After one round, a harder search put some charge over 0.1 eV lower in r²SCAN in 18 of 70 random defects, by 0.55 eV on average (19% of those formation energies) and up to 1.3. After two, a third round did so in 8 of 50 others, by 0.47 eV on average (23% of those formation energies) and up to 1.0. A state with fewer than two unpaired electrons had our DFT code's light search for lower electronic states, and its standard one lowered none of 180 such states. In 139 defects, VASP's r²SCAN levels on the same structures differed by 0.02 eV on average (0.8% of the first layer's HSE06 gap). In 73 cases drawn at random, a wider search from another seed found a passivated form over 0.1 eV lower in r²SCAN for 21, by up to 3.44 eV (74% of its binding energy). In 69 cases, VASP's r²SCAN binding energy on the same structures differed by 0.03 eV on average (0.5%).", "notes": ["The stack was built round an H atom at this site, so a larger passivant may have less room than one that was there as the insulator grew.", "In each charge the search preferred forms in which the passivant stays as a cap on that atom. One with other bonds can be lower.", "In HSE06 the passivant isn't only a cap, as it also bonds to other atoms: in charge −1, Si201. Such a charge's energies aren't those of one bond.", "Where a charge has rebonded, that goes into its binding and reaction energies too.", "In HSE06 the valence band of amorphous Si₃N₄ reaches into the gap of Al₀.₂₅Ga₀.₇₅N, to 0.74 eV, so a level or a Fermi level under that lies in that band.", "Bare: In HSE06's charge −1 every held start rebonded, so that the defect left the site at which it was made, or spread into the glass. A level to a charge that stayed includes that rearrangement, which needn't be undone when the carrier returns.", "With the passivant: Other charges were tried only in r²SCAN, which gave none that HSE06 took up. This cell can't show a shallow level."], "conventions": "Edges, levels and orbitals count from each functional's own valence edge of Al₀.₂₅Ga₀.₇₅N, where that layer comes nearest to the bare defect. A built-in field makes that edge vary with depth, which moves any energy that changes the charge. A binding energy is what it takes to remove the passivant, and a reaction energy is negative where passivation gives energy off. An energy at an edge or at mid-gap has the Fermi level there in Al₀.₂₅Ga₀.₇₅N, and each defect in its lowest held charge. Atoms keep their numbers in the clean stack, added ones follow those, and z runs across the layers. Each near atom is at its periodic image nearest the defect, so a bond may cross the cell's edge. An IAO charge is an atom's charge in our DFT code's intrinsic atomic orbitals.", "band_edges_eV": {"HSE06": {"Al₀.₂₅Ga₀.₇₅N": {"valence": 0.0, "conduction": 3.72}, "amorphous Si₃N₄": {"valence": 0.74, "conduction": 5.18}}, "HISS": {"Al₀.₂₅Ga₀.₇₅N": {"valence": 0.0, "conduction": 4.6}, "amorphous Si₃N₄": {"valence": 0.67, "conduction": 5.94}}, "TASK": {"Al₀.₂₅Ga₀.₇₅N": {"valence": 0.0, "conduction": 3.68}, "amorphous Si₃N₄": {"valence": 0.83, "conduction": 5.34}}, "r²SCAN": {"Al₀.₂₅Ga₀.₇₅N": {"valence": 0.0, "conduction": 2.9}, "amorphous Si₃N₄": {"valence": 0.8, "conduction": 4.35}}, "G₀W₀ from HSE06, in the bulk crystal, on HSE06's scale, with no like correction to the defect's levels": {"known_error": "G₀W₀'s edges aren't shown to be better than the hybrids'. It has no vertex terms or vibrations, its gap of Si is 1.41 eV, or 26% over the 1.12 measured at room temperature, and a start from r²SCAN made seven crystals' gaps 6 to 15% narrower.", "Al₀.₂₅Ga₀.₇₅N": {"valence": -0.83, "conduction": 3.66}}}, "binding_energy_eV": {"against a free O atom": {"with both in charge −1": {"HSE06": 7.09, "HISS": 7.31, "r²SCAN": 7.36}, "at the valence edge": {"HSE06": 1.77, "HISS": 1.02, "r²SCAN": 3.34}, "at mid-gap": {"HSE06": 5.49, "HISS": 5.62, "r²SCAN": 6.24}, "at the conduction edge": {"HSE06": 7.09, "HISS": 7.31, "r²SCAN": 7.36}}}, "reaction_energy_at_mid-gap_eV": {"exchanging atoms with O₂ molecules": {"HSE06": -2.78, "HISS": -3.09, "r²SCAN": -3.41}, "from H₂O, giving off H₂": {"HSE06": -0.16, "HISS": -0.33, "r²SCAN": -0.93}}, "effect on the gap of Al₀.₂₅Ga₀.₇₅N": {"bare, it has a deep level in the gap, with a charge that has rebonded; with the passivant, it has the charge −1 across the gap, as a fixed charge or an ionised acceptor": ["HSE06", "HISS", "r²SCAN"]}, "lowest_held_charges_as_the_Fermi_level_rises_through_that_gap": {"bare": {"HSE06": ["+1", "−1"], "HISS": ["+1", "−1"], "TASK": ["+1", "−1"], "r²SCAN": ["+1", "−1"]}, "passivated": {"HSE06": ["−1"], "HISS": ["−1"], "r²SCAN": ["−1"]}}, "charge_transition_levels_eV": {"bare": {"+1/0, which are never the lowest together in HSE06": {"HSE06": 2.89, "HISS": 3.38, "TASK": 2.35, "r²SCAN": 2.19}, "+1/−1": {"HSE06": 2.66, "HISS": 3.15, "TASK": 2.21, "r²SCAN": 2.01}, "0/−1, which are never the lowest together in HSE06": {"HSE06": 2.43, "HISS": 2.92, "TASK": 2.07, "r²SCAN": 1.83}}, "passivated": "No deep level was found."}, "agreement_of_the_functionals": {"spread_of_the_binding_energy_at_mid-gap": "0.75 eV, or 14% of HSE06's binding energy", "all_give_the_reaction_with_the_elements_one_sign": true, "all_give_one_effect_on_the_gap": true}, "bare_at_mid-gap_in_HSE06": [{"charge": "+1", "net_spin_moment_mu_B": 0, "atoms": [{"atom": "Ga137", "bonds_angstrom": {"N121": 1.877, "N132": 1.892, "N124": 1.894}, "bond_angles_degrees": [116.6, 118.7, 121.5], "iao_charge": 0.92, "iao_charge_in_the_clean_stack": 0.7}], "largest_move_of_a_host_atom_angstrom": {"within 5 Å": 0.49, "beyond": 0.08}, "included_correction_for_periodic_images_eV": 0.12}], "passivated_in_HSE06": [{"charge": "−1", "net_spin_moment_mu_B": 0, "atoms": [{"atom": "O293", "bonds_angstrom": {"Si201": 1.601, "Ga137": 1.815}, "bond_angles_degrees": [124.6], "iao_charge": -0.87}, {"atom": "Ga137", "bonds_angstrom": {"O293": 1.815, "N121": 1.935, "N124": 1.963, "N132": 1.973}, "bond_angles_degrees": [102.3, 107.7, 109.0, 110.9, 112.5, 114.2], "iao_charge": 0.91, "iao_charge_in_the_clean_stack": 0.7}, {"atom": "Si201", "bonds_angstrom": {"O293": 1.601, "N272": 1.727, "N241": 1.831, "N157": 2.017}, "bond_angles_degrees": [99.5, 103.0, 103.9, 108.4, 108.4, 131.9], "iao_charge": 1.5, "iao_charge_in_the_clean_stack": 1.4}, {"atom": "N278", "bonds_angstrom": {"Si231": 1.657, "Si215": 1.687}, "bond_angles_degrees": [91.0], "iao_charge": -1.22, "iao_charge_in_the_clean_stack": -1.15}], "new_bonds_angstrom": {"Ga137–O293": 1.81, "Si201–O293": 1.6}, "broken_bonds_angstrom": {"Si201–N278": 2.73}, "largest_move_of_a_host_atom_angstrom": {"within 5 Å": 0.72, "beyond": 0.18}, "included_correction_for_periodic_images_eV": 0.11, "near_atoms_angstrom": {"Ga137": [-0.06, -0.07, -0.9], "O293": [0.06, 0.07, 0.9], "Si201": [1.44, 0.16, 1.71], "N124": [0.4, 1.74, -1.5], "N132": [1.21, -1.46, -1.48], "N121": [-1.85, -0.59, -1.43], "N272": [2.57, -0.93, 0.98], "N157": [1.99, 2.04, 1.24], "Ga140": [2.16, 2.19, -0.8], "Ga139": [2.96, -0.86, -0.84], "Ga142": [-2.14, -2.39, -0.6], "N241": [1.03, -0.63, 3.31], "N291": [-2.03, -0.23, 2.95], "N281": [-0.16, 1.69, 3.25], "Si203": [-0.55, 0.14, 3.71], "Al109": [0.39, 1.73, -3.39], "Al106": [-1.81, -0.58, -3.33], "Ga117": [1.25, -1.38, -3.42], "N92": [-0.09, -0.03, -3.96], "Si215": [3.83, -1.08, 2.11], "N278": [3.91, 0.43, 2.84], "Si231": [5.38, 0.73, 2.14]}}], "charges_tried_and_not_held_with_the_passivant": {"r²SCAN": {"+1": "a hole lay in the stack's own filled states, wholly or in part", "0": "a hole lay in the stack's own filled states, wholly or in part"}}, "run_times": ["r²SCAN relaxation in our DFT code (292 atoms): 58 s on 16 vCPUs (AMD EPYC).", "search of the defect's forms with the learned potential PET-MAD, 3 runs (291 to 292 atoms): 227 to 458 s each on 16 vCPUs (AMD EPYC, Intel Xeon).", "r²SCAN single point with a search for lower states in our DFT code, 2 runs (291 to 292 atoms): 137 to 159 s each on 16 vCPUs (AMD EPYC).", "r²SCAN rough single points on the proposed forms in our DFT code, 3 runs (291 to 292 atoms): 83 to 206 s each on 16 vCPUs (AMD EPYC, AMD EPYC 9755).", "r²SCAN relaxation in our DFT code, 5 runs (291 to 292 atoms): 18 to 24 s each on one H200.", "r²SCAN single point with a search for lower states in our DFT code, 2 runs (291 atoms): 16 s each on one H200.", "HSE06 relaxation in our DFT code (292 atoms): 342 s on 16 vCPUs (AMD EPYC).", "HSE06 single point with a search for lower states in our DFT code, 4 runs (291 to 292 atoms): 34 to 50 s each on one H200.", "HSE06 relaxation in our DFT code, 3 runs (291 atoms): 16 to 26 s each on one H200.", "HISS single point with a search for lower states in our DFT code, 4 runs (291 to 292 atoms): 52 to 68 s each on one H200.", "TASK single point with a search for lower states in our DFT code, 3 runs (291 atoms): 16 to 21 s each on one H200.", "TASK single point with a search for lower states in our DFT code (292 atoms): 134 s on 16 vCPUs (AMD EPYC).", "r²SCAN relaxation in our DFT code, 7 runs (292 atoms): 13 to 30 s each on one H100.", "relaxations with a learned potential, and not DFT, 2 runs (292 atoms): 5 to 7 s each on one shared H100.", "r²SCAN single point with a search for lower states in our DFT code (292 atoms): 12 s on one H100.", "HSE06 relaxation in our DFT code (292 atoms): 17 s on one H100.", "HSE06 single point with a search for lower states in our DFT code (292 atoms): 37 s on one H100.", "HISS single point with a search for lower states in our DFT code (292 atoms): 72 s on one H100."]}